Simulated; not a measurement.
{"formula": "AuI", "space_group": "P4_2/ncm", "property": "large polarons", "method": {"name": "r²SCAN+rVV10, by Fröhlich's model and Feynman's solution of it, from the band masses, the Born charges and the vibrations at Γ, with the response to a field in r²SCAN", "program": "dft", "known_error": "In our tests on six simple semiconductors and halides, the electrons' coupling lay within 20% of the value that follows from measurements in five (listed by Devreese, arXiv:cond-mat/0004497) and was half of it in CuCl (whose measured phonon we took from memory), and holes, edges of d or f bands and compounds of Pb, Bi or Po weren't tested."}, "notes": ["Spin–orbit coupling is left out. Where an edge is made of the levels of Au or I, other than s levels, it can change that carrier's mass severalfold, and the other values change with the mass.", "Masses are in electron masses, at the polar phonons' energy from each band edge, and α is the Fröhlich coupling. The model leaves out short-range forces, which can trap a carrier whatever its α.", "Here k is in the reciprocal vectors of the cell that is given.", "The remaining notes are on the crystal's structure and ground state.", "In our tests on compounds of Rh, Ir, Pd, Pt or Au with oxygen or a halogen, the gap in r²SCAN+rVV10 was typically 30 to 50% narrower than HSE06's, which may itself be too wide.", "With spin–orbit coupling a gap in r²SCAN+rVV10 is usually too narrow, so it needn't be nearer the real one than the gap without."], "caution": "Some of these results are doubtful; see the notes after them.", "structure": {"origin_choice": 2, "cell": {"a": 4.249, "c": 14.137}, "sites": [["Au", "4c", 0, 0, 0.5], ["I", "4e", 0.25, 0.25, 0.1528]], "relaxed_in": "r²SCAN+rVV10", "starting_structure": "a measured one from the Crystallography Open Database"}, "values": {"electron_frohlich_coupling": null, "electron_polaron_binding_meV": null, "electron_polaron_mass_m_e": null, "hole_frohlich_coupling": null, "hole_polaron_binding_meV": null, "hole_polaron_mass_m_e": null, "mean_longitudinal_polar_phonon_meV": null}, "ground_state": {"method": "r²SCAN+rVV10", "program": "dft", "energy_above_hull_meV_per_atom": 4, "magnetic_order": "none"}, "notes_on_the_results": {"notes": ["A polar vibration is so soft that the coupling depends on small errors in the forces. The lowest polar one lies at 18 cm⁻¹, and its kinetic energy is 76% Au and 24% I. Adding (2.5 meV)² to the square of each vibration's energy changes the coupling by more than our limit of 8%.", "ε∞ is 6.58 and ε₀ is 7.64, and 1/ε∞ − 1/ε₀, as a mean over directions, is 0.0206. The longitudinal polar modes that screen most lie between 6 and 19 meV. One mean stands for them only roughly. Of all this, only ε∞ counts as a value.", "Electrons, at a point near k = (0.47, 0, 0): the conductivity mass is 0.46, and α uses ⟨√m⟩² = 0.47. Summed over the polar modes, α is 0.62, and with a mean phonon of 8 meV the length √(ħ/2mω) is 32.3 Å. The polaron is bound by 4.8 meV, and its mass is 0.51. None of these numbers for the electrons counts as a value, since they rest on that soft vibration.", "Holes, at Γ: the conductivity mass is 0.55, and α uses ⟨√m⟩² = 0.60, over 2 bands. Summed over the polar modes, α is 0.65, and with a mean phonon of 8 meV the length √(ħ/2mω) is 28.4 Å. The polaron is bound by 5.2 meV, and its mass is 0.63. With the band's anisotropy, the coupling is taken to add to the polaron's mass as α = 0.79 would in a round band. By direction and band, the masses run from about 0.26 to 1.9 or more, so one mass stands for them only roughly. None of these numbers for the holes counts as a value, since they rest on that soft vibration.", "The lowest vibration at Γ, at 18 cm⁻¹, is too near zero to tell whether the crystal would distort."]}, "run_times": {"this_property": ["r²SCAN+rVV10 finite-difference Γ-point phonons with their ground state (8 atoms, 64 k-points): 22 s on 16 vCPUs (AMD EPYC).", "r²SCAN DFPT permittivity and Born charges with their ground state (8 atoms, 64 k-points, further k-points of its own for the field's response): 21 s on 16 vCPUs (AMD EPYC).", "r²SCAN+rVV10 single point with band energies (8 atoms, 32 k-points, bands at 99 k-points): 8 s on 16 vCPUs (AMD EPYC).", "r²SCAN+rVV10 single point with band energies, 2 runs (8 atoms, 32 k-points): 9 s (bands at 1 k-point) and 13 s (bands at 49 k-points) on 4 vCPUs (Intel Xeon).", "Together these used 15 vCPU-minutes."]}}